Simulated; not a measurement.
{"formula": "Cs2EuF5", "space_group": "C2/m", "property": "magnetic ordering temperature, exchange couplings and magnons", "method": {"name": "r²SCAN+U (U = 5.4 eV on Eu) linear response, with a classical Monte Carlo", "program": "The DFT code and UppASD 6.0.2", "known_error": "Our tests had too few crystals with such spins to give its error."}, "notes": ["These values belong to the calculated collinear order, which may well not be the real one, and another order would have others.", "The spins are turned slightly, with all the electrons free to relax, and the energy is mapped on E = −Σ J e·e over pairs of unit vectors, so a positive J favours parallel spins.", "The response is on a k-mesh of 60 points, with 172 empty bands and a smearing of 0.05 eV.", "The Curie–Weiss temperature is much rougher than an ordering temperature, and can have the wrong sign where couplings compete.", "With the same couplings, quantum spins S would have mean-field and Curie–Weiss temperatures (S + 1)/S times as large as these classical ones.", "The model leaves out the spins' dipolar energy, which matters where they order at a few kelvin.", "With a U the couplings and magnons may still be too strong. Classical spins order too low, which can hide that in the temperature.", "The remaining notes are on the crystal's structure and ground state.", "r²SCAN puts Eu's filled 4f levels too high, which narrows the gap of a compound of divalent Eu or closes it, and its volume can be 5% too small. It also binds trivalent Eu too weakly, by about 0.6 eV for each Eu atom beyond its usual error, in our test against measurement.", "Beside the open 4f shell of trivalent Ce, Eu or Yb, the gap in r²SCAN usually opens at the 4f levels, and was 4 to 8 times too narrow in our tests on five oxides.", "r²SCAN can choose the wrong magnetic order, or give one to a crystal that really has none."], "caution": "Some of these results are doubtful; see the notes after them.", "structure": {"cell": {"a": 14.891, "b": 6.584, "c": 8.275, "beta": 120.77}, "sites": [["Cs", "4i", 0.0216, 0, 0.7572], ["Cs", "4i", 0.3295, 0, 0.7237], ["Eu", "4i", 0.3199, 0, 0.2265], ["F", "4e", 0.25, 0.25, 0], ["F", "4i", 0.1644, 0, 0.203], ["F", "4i", 0.4448, 0, 0.1589], ["F", "8j", 0.13, 0.2531, 0.5684]], "relaxed_in": "r²SCAN", "starting_structure": "a guess, made by putting other elements into another crystal's structure, and relaxing or resizing it with learned potentials"}, "values": {"curie_temperature_K": null}, "ground_state": {"method": "r²SCAN", "program": "dft", "energy_above_hull_meV_per_atom": 2, "magnetic_order": "ferromagnetic", "kind_of_order_is_decided_in_this_method": false}, "notes_on_the_results": {"notes": ["None of the figures below is given as a value, since its Eu has the moment of the trivalent ion, whose real orbital moment cancels its spin, so that the real crystal may lack the model's spins on Eu.", "In this calculation it is an insulator. Its spins are Eu 5.99 μB, with what they induce around them.", "The chief couplings in meV, each with the first atom's number of such neighbours: Eu–Eu −0.37 (2 at 4.61 Å), +0.01 (1 at 4.94 Å).", "All of one atom's couplings add up to: Eu −0.72 meV. The model fades them out between 7 and 14 Å, and each sum is of the faded ones, though the chief couplings are given whole.", "Cooled in UppASD, the model ends in a spiral or canted state, 0.73 meV per spin below this order. In that state the Eu–Eu pairs at 4.61 Å that are parallel in this order have a mean cosine of −1.00, and the Eu–Eu pairs at 8.47 Å that are parallel in this order have a mean cosine of −1.00.", "In a classical Monte Carlo (UppASD) the cooled state orders at 0.36 K, against 2.9 K in mean field. That state isn't the collinear order that was calculated. Couplings from small turns may not hold so far from the calculated order, so they suggest only that turning some spins would lower it. In one direction its order has next to no stiffness, since its layers or chains are hardly coupled or since couplings cancel, and a lone layer or chain of such spins never quite orders. So the Monte Carlo's figure is only an estimate: the temperature at which the order spreads across the finite sample that was simulated, or across one of its layers. Whether and where the real crystal orders would depend on its anisotropy and on quantum fluctuations, which are left out. The Curie–Weiss temperature is −2.8 K for these classical spins.", "In our tests this response put near neighbours' couplings up to about 4 meV too far in favour of the order that it started from. With couplings as weak as these, that can decide whether the order is stable, and raise its temperature and its magnons' energies and speeds.", "The remaining notes are on the crystal's structure and ground state.", "Its Eu has a moment of about 6 μB, which marks it as trivalent, or nearly so. The real trivalent ion has no moment in its ground state, since its orbital moment, which is left out here, cancels its spin. r²SCAN also puts its one empty majority-spin 4f level at or just above the Fermi level, which closes any real gap or makes it far too narrow.", "The magnetic order is undecided, since the lowest states are too close to rank with confidence."]}, "run_times": {"this_property": ["r²SCAN+U single point (16 atoms, 48 k-points, spin-polarised, light settings): 13 s on 16 vCPUs (Intel Xeon).", "r²SCAN+U single point with exchange couplings (16 atoms, 60 k-points, spin-polarised): 3.5 min on 16 vCPUs (AMD EPYC).", "UppASD, classical Heisenberg Monte Carlo temperature scan with the model's ground state (2 spins and 58 couplings per cell, supercells of some thousands of spins): 25 s on 16 vCPUs (AMD EPYC).", "Together these used 66 vCPU-minutes."]}}